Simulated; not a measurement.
{"formula": "Ca2RhIrN2", "space_group": "Pmmm", "property": "Mössbauer parameters", "of": {"nucleus": "193Ir"}, "method": {"name": "r²SCAN", "program": "dft", "known_error": "These runs use's own PAW data, which differ from the ground state's."}, "notes": ["Spin–orbit coupling is left out, which can move the gradients at and beside Ir. In our tests it moved some heavy elements' by next to nothing, and Bi's in Bi₂Se₃ by over half."], "structure": {"cell": {"a": 3.712, "b": 3.746, "c": 7.029}, "sites": [["Ca", "2q", 0, 0, 0.248], ["Rh", "1f", 0.5, 0.5, 0], ["Ir", "1h", 0.5, 0.5, 0.5], ["N", "1b", 0.5, 0, 0], ["N", "1g", 0, 0.5, 0.5]], "relaxed_in": "r²SCAN", "starting_structure": "a calculated one from the Open Quantum Materials Database"}, "values": {"sites": {"Ir": {"isomer_shift_mm_per_s": 1.66, "quadrupole_splitting_mm_per_s": -9.08, "Vzz_1e21_V_per_m2": -58.8, "asymmetry": 0.06, "Vzz_axis": "along a (towards a neighbouring N)"}}}, "ground_state": {"method": "r²SCAN", "program": "dft", "energy_above_hull_meV_per_atom": 0, "magnetic_order": "none"}, "notes_on_the_results": {"notes": ["The parameters are for atoms at rest. Velocities are for the γ ray of 73 keV. The splitting has the sign of eQVzz, for the ground level's tabulated quadrupole moment Q of +751 mb (Stone, IAEA, INDC(NDS)-0833, 2021).", "By Löwdin's projections in the DFT code, Ir's d orbitals hold 7.76 electrons, and dxy + dx²−y² − (dxz + dyz)/2 − dz² is +1.02, with z along the axis of Vzz. These counts move charge from anions to cations, so they compare only between sites with like neighbours, and to about 0.03 electron. A positive imbalance makes Vzz more positive, but uneven p orbitals, which aren't counted, often outweigh it.", "The isomer shift is against Ir metal, from the density at the nucleus by a straight line that is fitted to the measured shifts of 7 sites. So few sites make the known error itself unsure, and five of them are complex ions, which we calculated in salts of our own choice."]}, "run_times": {"this_property": ["r²SCAN single point with electric field gradients (6 atoms, 3,872 k-points): 72 s on 4 vCPUs (Intel Xeon).", "r²SCAN single point with electric field gradients on a coarser k-mesh as a check (6 atoms, 2,002 k-points): 46 s on 4 vCPUs (Intel Xeon).", "r²SCAN single point (6 atoms, 900 k-points): 23 s on 4 vCPUs (AMD EPYC).", "Together these used 9.4 vCPU-minutes."]}}